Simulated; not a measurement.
{"layers_of": "NH", "formula": "HN", "series": "Only the coverage changes.", "face": "Al₃Ti(110)", "about": "Part of a network of reactions for the thermal atomic layer deposition of Al3Ti on itself. The slab was cut from the crystal at rev-vdW-DF2's lattice (a = 3.833, c = 8.610 Å), and is 8.1 Å thick, with its lowest 57% of atoms held and Al outermost. In rev-vdW-DF2 it had the lowest surface energy of 23 endings of 9 low-index faces that aren't polar, each in its smallest cell, at chemical potentials midway between those of the film's equilibria with its two neighbouring solids. In rev-vdW-DF2's tests of this slab with Cl, CO and an adatom, a finer k-mesh than the energies' moved an energy of adsorption by up to 0.03 eV (1.9%), a wider cell (where the site was the same) by 0.007 eV (0.5%), and more held layers by 0.07 eV (4.5%), where the percentages are of those energies' mean size.", "method": "Plane-wave PAW DFT in our DFT code. rev-vdW-DF2 made the structures and vibrations, from starts that learned potentials proposed, and r²SCAN+rVV10, optB88-vdW and RPBE are single points on those structures. optB88-vdW is close kin to rev-vdW-DF2, so their agreement shows little. RPBE has no dispersion, so it binds large fragments too weakly, to the slab and to each other. A star marks what is adsorbed. Energies are electronic, with no zero-point energy unless they say so. PET-MAD ran with D3 dispersion. The slab is Al66Ti18, with its lowest 48 atoms held, in a cell of 1.40 nm² by 25 Å, with a dipole correction. Its k-mesh is 2×2 shifted for structures and 3×3 shifted for energies, which are extrapolated from a Gaussian smearing of 0.2 eV. Each energy had a search for lower electronic states. rev-vdW-DF2's also tested for a magnet, and the other methods have spin only where it found one. Each layer is the lowest that was found with every copy whole and touching the slab, and with no atom of the slab over about 1.8 Å from its site. It has to repeat with the cell, so an order that doesn't fit is missed. Copies may not come within bonding distance, of about 1.25 single bonds, except by metal, Si or B atoms, or as bare P. Nothing here tests a layer against breaking up, or against a compound of the film.", "known_errors": ["Against 9 binding energies of H, O and small molecules on Ru, Rh and Ir, derived from measurements, the mean absolute error was 0.33 eV (29% of the mean size) in rev-vdW-DF2, 0.49 (43%) in r²SCAN+rVV10, 0.33 (29%) in optB88-vdW and 0.29 (25%) in RPBE. In rev-vdW-DF2, all of them were too strong. RPBE's error is mostly that of NH₃ and two alkanes, which it binds too weakly or not at all. In rev-vdW-DF2, 7 differences between them of over 0.2 eV (0.61 on average) were 25% off, and 100% had the right sign. So rev-vdW-DF2 missed our pass mark (0.2 eV and 25%, with differences under 50% off and 85% right in sign). Trends between faces are barely tested. No measured case had a halogen, a precursor or a large ligand, or was on Mo or a compound.", "Against the 7 densest layers seen in vacuum on Ru and Rh, the mean absolute error was 0.10 of a layer (17% of the mean size) in rev-vdW-DF2, 0.14 (23%) in r²SCAN+rVV10, 0.10 (17%) in optB88-vdW and 0.08 (14%) in RPBE. Ours end where one more molecule binds by under 30 kT, partly at assumed temperatures, and Cl's and Br's were 56% and 31% too dense in rev-vdW-DF2, though slow sticking may limit the measured ones. Against 2 measured falls of binding with coverage on Ru, the mean absolute error was 0.18 eV (41% of the mean size) in rev-vdW-DF2, 0.15 (34%) in r²SCAN+rVV10, 0.18 (40%) in optB88-vdW and 0.07 (16%) in RPBE. So rev-vdW-DF2 met our pass mark (20% in the layers, and 0.2 eV and 50% in the falls). No measured case was of a large ligand, or on Mo or a compound.", "For 42 random fragments and faces, a search twice as long from another seed differed by 0.010 eV a copy on average over 216 counts (4% of their mean change with coverage), and 0.24 at worst, where no atom of the slab had moved by over 0.8 Å. Where one had, it was 0.037 eV a copy on average over 69 counts (11% of their mean change with coverage), and 0.23 at worst.", "In 54 random cases with no spin in the narrower cells, VASP's r²SCAN+rVV10 gave the changes in a copy's mean energy with coverage within 0.011 eV of this program's on average (2.4% of their mean size), and 0.05 eV at worst."], "search": "At each count the learned potential PET-MAD began 80 to 96 relaxations, of ordered and random arrangements and of changes to the lowest. Another learned potential also ranked the lowest, with short anneals. DFT relaxed up to 4 of each count, and a lower one may exist.", "reaction": "NH3(g) → NH* + H2(g)", "how_to_read": "A further copy's energy is the mean for those added since the row before. Structures have z from the clean slab's highest atom. Distances between copies leave out H. Only the last listed copy vibrates, with everything else still, and it needn't be a typical one.", "clean_face_in_rev-vdW-DF2": {"sides_Å": [[10.84, 0.0], [-2.71, 12.91]], "repeats_of_its_smallest_cell": 6, "work_function_eV": 4.3, "highest_atoms_Å": "Ti 2.71 0.00 -1.28; Ti 8.13 0.00 -1.28; Ti 5.42 4.30 -1.28; Ti 0.00 4.30 -1.28; Ti 2.71 8.61 -1.28; Ti 8.13 8.61 -1.28; Al 5.42 0.00 -1.10; Al 0.00 0.00 -1.10; Al 8.13 4.30 -1.10; Al 2.71 4.30 -1.10; Al 5.42 8.61 -1.10; Al 0.00 8.61 -1.10; Al 4.06 2.15 0.00; Al 9.49 2.15 0.00; Al 6.78 6.46 0.00; Al 1.36 6.46 0.00; Al 4.07 10.76 0.00; Al -1.36 10.76 0.00; Al 6.78 2.15 0.00; Al 1.35 2.15 0.00; Al -1.36 6.46 0.00; Al 4.07 6.46 0.00; Al 6.78 10.76 0.00; Al 1.36 10.76 0.00"}, "layers": [{"copies": 1, "per_nm²": 0.7, "each_further_copy_eV": {"rev-vdW-DF2": -1.08, "r²SCAN+rVV10": -1.08, "optB88-vdW": -1.2, "RPBE": -0.58, "range": "0.62 eV, 63% of their mean size (0.12 eV without RPBE)", "signs": "agree"}, "in_rev-vdW-DF2": {"copies_by_their_bonds": {"N to 2 Al and 1 Ti": 1}, "bonds_to_the_slab_Å": {"N–Al": "1.86", "N–Ti": "2.25"}, "mean_bader_charge_e": -1.55, "work_function_eV": 4.13, "largest_move_of_a_slab_atom_Å": 0.2, "the_last_copy's_wavenumbers_cm-1": "254 497 554 602 809 3424", "structure_Å": "N 5.42 5.67 0.68; H 5.42 5.12 1.54"}}, {"copies": 3, "per_nm²": 2.1, "each_further_copy_eV": {"rev-vdW-DF2": -1.13, "r²SCAN+rVV10": -1.15, "optB88-vdW": -1.26, "RPBE": -0.63, "range": "0.63 eV, 60% of their mean size (0.13 eV without RPBE)", "signs": "agree"}, "mean_of_all_copies_eV": {"rev-vdW-DF2": -1.11, "r²SCAN+rVV10": -1.13, "optB88-vdW": -1.24, "RPBE": -0.62}, "in_rev-vdW-DF2": {"copies_by_their_bonds": {"N to 2 Al and 1 Ti": 3}, "bonds_to_the_slab_Å": {"N–Al": "1.85 to 1.87", "N–Ti": "2.22 to 2.31"}, "to_the_nearest_other_copy_Å": "5.16 to 5.83", "mean_bader_charge_e": -1.56, "work_function_eV": 3.81, "largest_move_of_a_slab_atom_Å": 0.22, "the_last_copy's_wavenumbers_cm-1": "238 499 573 595 823 3429", "structure_Å": "N 8.12 1.34 0.66; H 8.12 0.79 1.52; N 0.00 11.55 0.66; H 0.00 12.10 1.52; N 0.01 5.72 0.71; H 0.02 5.16 1.57"}}, {"copies": 6, "per_nm²": 4.3, "each_further_copy_eV": {"rev-vdW-DF2": -0.88, "r²SCAN+rVV10": -0.94, "optB88-vdW": -0.99, "RPBE": -0.41, "range": "0.58 eV, 72% of their mean size (0.11 eV without RPBE)", "signs": "agree"}, "mean_of_all_copies_eV": {"rev-vdW-DF2": -1.0, "r²SCAN+rVV10": -1.03, "optB88-vdW": -1.12, "RPBE": -0.51}, "in_rev-vdW-DF2": {"copies_by_their_bonds": {"N to 2 Al and 1 Ti": 6}, "bonds_to_the_slab_Å": {"N–Al": "1.83 to 1.85", "N–Ti": "2.31"}, "to_the_nearest_other_copy_Å": "3.38", "work_function_eV": 3.44, "largest_move_of_a_slab_atom_Å": 0.2, "the_last_copy's_wavenumbers_cm-1": "236 533 570 590 781 3444", "structure_Å": "N 8.24 9.91 0.75; H 8.25 9.37 1.62; N 2.81 1.30 0.75; H 2.83 0.76 1.62; N 5.53 5.60 0.75; H 5.54 5.06 1.62; N -0.10 3.00 0.75; H -0.12 3.55 1.62; N 2.61 7.31 0.75; H 2.59 7.85 1.62; N 5.32 11.61 0.75; H 5.30 12.15 1.62"}}, {"copies": 9, "per_nm²": 6.4, "each_further_copy_eV": {"rev-vdW-DF2": -0.62, "r²SCAN+rVV10": -0.71, "optB88-vdW": -0.74, "RPBE": -0.13, "range": "0.61 eV, 111% of their mean size (0.12 eV without RPBE)", "signs": "agree"}, "mean_of_all_copies_eV": {"rev-vdW-DF2": -0.87, "r²SCAN+rVV10": -0.92, "optB88-vdW": -0.99, "RPBE": -0.39}, "in_rev-vdW-DF2": {"copies_by_their_bonds": {"N to 2 Al and 1 Ti": 9}, "bonds_to_the_slab_Å": {"N–Al": "1.81 to 1.83", "N–Ti": "2.26 to 2.42"}, "to_the_nearest_other_copy_Å": "2.77 to 3.30", "work_function_eV": 3.08, "largest_move_of_a_slab_atom_Å": 0.31, "the_last_copy's_wavenumbers_cm-1": "272 572 577 673 747 3405", "structure_Å": "N 2.61 9.97 0.83; H 2.58 9.57 1.77; N 2.81 1.25 0.76; H 2.83 0.74 1.64; N 8.23 9.98 0.82; H 8.24 9.59 1.76; N 8.05 1.45 0.82; H 8.04 1.04 1.76; N 5.42 5.53 0.85; H 5.42 4.98 1.71; N 0.04 3.05 0.84; H 0.06 3.60 1.70; N 5.42 11.58 0.85; H 5.43 11.98 1.79; N 8.21 7.21 0.81; H 8.22 7.60 1.75; N 2.63 7.20 0.81; H 2.62 7.59 1.75"}}, {"copies": 12, "per_nm²": 8.6, "each_further_copy_eV": {"rev-vdW-DF2": -0.67, "r²SCAN+rVV10": -0.69, "optB88-vdW": -0.81, "RPBE": -0.14, "range": "0.67 eV, 116% of their mean size (0.14 eV without RPBE)", "signs": "agree"}, "mean_of_all_copies_eV": {"rev-vdW-DF2": -0.82, "r²SCAN+rVV10": -0.86, "optB88-vdW": -0.94, "RPBE": -0.32}, "in_rev-vdW-DF2": {"copies_by_their_bonds": {"N to 2 Al and 1 Ti": 9, "N to 2 Al": 2, "N to 3 Al and 1 Ti": 1}, "bonds_to_the_slab_Å": {"N–Al": "1.81 to 1.99", "N–Ti": "2.14 to 2.50"}, "to_the_nearest_other_copy_Å": "2.72 to 3.24", "work_function_eV": 3.27, "largest_move_of_a_slab_atom_Å": 0.64, "the_last_copy_is_bonded": "N to 2 Al and 1 Ti", "the_last_copy's_wavenumbers_cm-1": "339 559 606 718 751 3384", "structure_Å": "N -0.05 5.48 0.77; H -0.04 4.91 1.62; N 5.66 3.12 0.74; H 5.57 3.63 1.62; N 5.38 11.02 1.52; H 5.38 10.38 2.32; N 0.14 2.22 1.69; H 0.38 1.63 2.50; N 2.87 1.42 0.73; H 2.92 0.98 1.65; N 8.04 7.18 0.85; H 7.97 7.59 1.78; N 0.00 11.59 0.85; H 0.01 11.94 1.81; N 8.82 3.49 0.11; H 8.84 4.08 0.96; N 8.11 9.92 0.72; H 8.17 9.54 1.66; N 8.09 0.89 0.69; H 7.88 0.20 1.43; N 2.77 7.15 0.82; H 2.76 7.54 1.76; N 2.70 9.87 0.74; H 2.67 9.50 1.70"}}, {"copies": 15, "per_nm²": 10.7, "each_further_copy_eV": {"rev-vdW-DF2": -0.74, "r²SCAN+rVV10": -0.79, "optB88-vdW": -0.88, "RPBE": -0.14, "range": "0.74 eV, 116% of their mean size (0.14 eV without RPBE)", "signs": "agree"}, "mean_of_all_copies_eV": {"rev-vdW-DF2": -0.8, "r²SCAN+rVV10": -0.85, "optB88-vdW": -0.93, "RPBE": -0.29}, "in_rev-vdW-DF2": {"copies_by_their_bonds": {"N to 2 Al and 1 Ti": 9, "N to 3 Al and 1 Ti": 3, "N to 2 Al": 3}, "bonds_to_the_slab_Å": {"N–Al": "1.80 to 1.97", "N–Ti": "2.16 to 2.57"}, "to_the_nearest_other_copy_Å": "2.73 to 2.99", "work_function_eV": 3.36, "largest_move_of_a_slab_atom_Å": 0.62, "the_last_copy_is_bonded": "N to 2 Al and 1 Ti", "the_last_copy's_wavenumbers_cm-1": "351 527 629 715 879 3319", "structure_Å": "N 0.62 7.79 0.09; H 0.62 8.40 0.93; N -0.01 5.20 0.75; H -0.17 4.49 1.47; N 5.63 2.95 0.76; H 5.54 3.33 1.71; N 5.57 10.89 1.66; H 5.82 10.31 2.47; N 0.15 2.28 1.66; H 0.40 1.71 2.47; N 2.82 1.37 0.70; H 2.88 0.94 1.62; N 8.34 7.26 0.76; H 8.25 7.64 1.71; N 0.21 11.56 0.76; H 0.12 11.94 1.71; N 3.33 12.10 0.09; H 3.33 12.70 0.93; N 8.75 3.49 0.09; H 8.75 4.09 0.93; N 8.25 9.98 0.70; H 8.30 9.55 1.62; N 8.13 0.89 0.75; H 7.96 0.18 1.47; N 5.53 5.68 0.70; H 5.59 5.25 1.62; N 2.86 6.59 1.66; H 3.11 6.01 2.47; N 2.71 9.50 0.75; H 2.54 8.79 1.47"}}, {"copies": 18, "per_nm²": 12.9, "each_further_copy_eV": {"rev-vdW-DF2": -0.96, "r²SCAN+rVV10": -1.0, "optB88-vdW": -1.12, "RPBE": -0.38, "range": "0.74 eV, 86% of their mean size (0.16 eV without RPBE)", "signs": "agree"}, "mean_of_all_copies_eV": {"rev-vdW-DF2": -0.83, "r²SCAN+rVV10": -0.87, "optB88-vdW": -0.96, "RPBE": -0.3}, "in_rev-vdW-DF2": {"copies_by_their_bonds": {"N to 2 Al": 6, "N to 3 Al": 6, "N to 2 Al and 1 Ti": 6}, "bonds_to_the_slab_Å": {"N–Al": "1.81 to 1.93", "N–Ti": "2.01"}, "to_the_nearest_other_copy_Å": "2.72 to 3.08", "mean_bader_charge_e": -1.59, "work_function_eV": 3.16, "largest_move_of_a_slab_atom_Å": 0.37, "the_last_copy_is_bonded": "N to 3 Al", "the_last_copy's_wavenumbers_cm-1": "445 473 577 789 844 3308", "structure_Å": "N -0.01 10.73 1.51; H -0.01 10.41 2.48; N -0.01 2.12 1.51; H -0.01 1.80 2.48; N 2.70 12.07 0.39; H 2.70 12.76 1.15; N 2.70 3.46 0.39; H 2.70 4.15 1.15; N 5.42 2.12 1.51; H 5.41 1.81 2.48; N 0.00 5.05 0.54; H 0.00 4.31 1.27; N 8.13 9.35 0.54; H 8.13 8.62 1.26; N 5.42 5.05 0.54; H 5.42 4.31 1.26; N 2.71 9.35 0.54; H 2.71 8.61 1.27; N -0.01 7.76 0.39; H -0.01 8.46 1.15; N 8.13 0.74 0.54; H 8.13 0.00 1.26; N 2.71 6.43 1.51; H 2.70 6.11 2.48; N 8.12 3.46 0.39; H 8.12 4.15 1.15; N 5.42 10.73 1.51; H 5.42 10.42 2.48; N 5.41 7.76 0.39; H 5.41 8.46 1.15; N 8.13 6.43 1.51; H 8.13 6.11 2.48; N 2.71 0.74 0.54; H 2.71 0.01 1.27; N -2.72 12.07 0.39; H -2.72 12.76 1.15"}}, {"copies": 21, "per_nm²": 15.0, "mean_of_all_copies_eV": {"rev-vdW-DF2": -0.73, "r²SCAN+rVV10": -0.77, "optB88-vdW": -0.87, "RPBE": -0.18}, "in_rev-vdW-DF2": {"copies_by_their_bonds": {"N to 2 Al and 1 Ti": 10, "N to 2 Al": 6, "N to 3 Al": 5}, "bonds_to_the_slab_Å": {"N–Al": "1.80 to 1.99", "N–Ti": "1.99 to 2.19"}, "to_the_nearest_other_copy_Å": "2.55 to 3.23", "copies_under_a_slab_atom": 2, "work_function_eV": 3.32, "largest_move_of_a_slab_atom_Å": 1.12, "the_last_copy_is_bonded": "N to 2 Al and 1 Ti", "the_last_copy's_wavenumbers_cm-1": "412 523 639 802 1007 3237", "structure_Å": "N 2.78 6.31 1.77; H 2.86 5.80 2.65; N -0.02 5.16 0.78; H -0.01 4.50 1.57; N 5.37 7.72 0.52; H 5.36 8.46 1.22; N 7.76 9.59 0.63; H 7.83 8.79 1.28; N 2.65 3.52 0.53; H 2.91 4.22 1.24; N 2.70 12.28 0.52; H 2.50 13.10 1.11; N 8.03 6.39 1.73; H 7.94 5.88 2.62; N 5.43 11.25 -0.31; H 5.43 10.35 -0.83; N 2.54 0.87 0.53; H 2.63 0.04 1.15; N 5.43 5.01 0.58; H 5.43 4.20 1.23; N 5.39 11.23 2.32; H 5.37 11.20 3.33; N -2.70 12.19 0.59; H -2.47 12.99 1.20; N 8.16 3.57 0.56; H 7.87 4.29 1.24; N -0.02 2.52 -0.35; H -0.13 1.68 -0.94; N 0.02 2.27 2.24; H 0.04 2.15 3.25; N 5.40 2.16 1.36; H 5.39 1.98 2.37; N 8.31 0.94 0.61; H 8.22 0.24 1.38; N 3.07 9.66 0.57; H 2.99 8.89 1.24; N 0.03 10.57 1.26; H 0.08 10.42 2.27; N 1.34 7.89 -0.05; H 1.14 8.44 0.80; N -1.28 7.92 -0.05; H -1.08 8.43 0.83"}}], "denser_layers": "With 22 copies PET-MAD's relaxations left no such layer: two copies came within bonding distance (26 starts); one of the slab's atoms left its site (6 starts). DFT didn't try that count. So the last row is where the search ended, and a real layer may saturate before or after it.", "unevenness": "In rev-vdW-DF2 these counts lie above patches of a thinner and a denser layer: 9 (0.38 eV a cell), 12 (0.62 eV a cell), 15 (0.65 eV a cell). Either the copies gather into islands, or the denser layer rebuilds the face, or the cell or the search missed a lower arrangement.", "lower_structures": ["In rev-vdW-DF2, with 21 in the cell, a start in which one of the slab's atoms left its site ended 1.34 eV a cell lower, so that layer is at best metastable."], "whether_the_methods_agree_on_further_copies": {"margin_eV": 0.05, "on_each_member's_sign": {"agree": 7, "disagree": 0}, "on_each_pair's_order": {"agree": 17, "disagree": 0, "too_close_to_tell": 4}}, "doubts": ["Some of these results are doubtful; see the notes after them."], "notes_on_the_results": {"doubts": ["With 21 in the cell, atoms of the slab move by up to 1.1 Å, which the listed structures don't show. So those energies include a lifting of atoms or a rebuilding of the face, which wasn't searched for itself. They can lie several eV a cell above the lowest, so no further copy's energy is listed between such a row and the next."]}, "run_times": ["a search for a fragment's layers with the learned potential PET-MAD (132 atoms): 2,576 s on 16 vCPUs (AMD EPYC).", "anneals by molecular dynamics, and relaxations with a learned potential, and not DFT, 8 runs (86 to 126 atoms): 92 to 128 s each on one shared H100.", "relaxations with a learned potential, and not DFT, 8 runs (86 to 126 atoms): 1 to 2 s each on one shared H100.", "rev-vdW-DF2 relaxation of a slab in our DFT code, 32 runs (84 to 126 atoms): 22 to 194 s each on 16 vCPUs (AMD EPYC, Intel Xeon).", "rev-vdW-DF2 single point on a slab in our DFT code, with a search for lower electronic states, 10 runs (84 to 126 atoms): 16 to 415 s each on 16 vCPUs (AMD EPYC).", "r²SCAN+rVV10 single point on a slab in our DFT code, with a search for lower electronic states, 9 runs (84 to 126 atoms): 87 to 342 s each on 16 vCPUs (AMD EPYC, Intel Xeon).", "optB88-vdW single point on a slab in our DFT code, with a search for lower electronic states, 9 runs (84 to 126 atoms): 23 to 110 s each on 16 vCPUs (AMD EPYC, Intel Xeon).", "RPBE single point on a slab in our DFT code, with a search for lower electronic states, 9 runs (84 to 126 atoms): 21 to 58 s each on 16 vCPUs (AMD EPYC).", "rev-vdW-DF2 force constants of an adsorbate by finite differences in our DFT code, 8 runs (86 to 126 atoms): 186 to 258 s each on 16 vCPUs (AMD EPYC)."]}